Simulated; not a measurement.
{"formula": "Cs2FeO4", "space_group": "Pnma", "property": "electronic permittivity and Born charges", "method": {"name": "HSE06 perturbation theory, with the ions held, on the structure from r²SCAN+U (U = 2.5 eV on Fe), in its magnetic order", "program": "dft", "known_error": "In our tests of HSE06 on 15 magnetic insulators, beside four in which it gave no value or didn't finish, the electronic permittivity was typically 6% from the measured one, and no crystal's mean error was much over 10%, except in two compounds of Eu, whose values were 20 and 51% too high."}, "notes": ["The indices and the reflectance, at normal incidence, hold well below the gap and above the vibrations, and the polarisability is by Clausius and Mossotti's relation. A single permittivity is a mean over directions, and the single index and the reflectance follow from the mean electronic permittivity. The principal indices are listed lowest first, and the birefringence is their spread.", "Tensors have x along a and y in the plane of a and b, and a Born tensor is that of the atom at its site's listed position, with a row for each direction of the field. An element's sites are numbered in the structure's order.", "The structure's stability wasn't tested in HSE06.", "The remaining notes are on the crystal's structure and ground state.", "In our tests on oxides, the gap in r²SCAN with a U missed measured ones by 0.5 eV on average, and was about as often too wide as too narrow.", "r²SCAN+U can choose the wrong magnetic order, or give one to a crystal that really has none."], "caution": "The crystal's structure or ground state is in some doubt; see the notes after the results.", "values": {"electronic_permittivity": 2.9, "refractive_index": 1.7, "principal_refractive_indices": [1.7, 1.7, 1.714], "birefringence": 0.014, "reflectance_below_the_gap": 0.068, "electronic_polarisability_Å3_per_formula_unit": 13.6, "electronic_permittivity_tensor": [[2.89, 0, 0], [0, 2.94, 0], [0, 0, 2.89]], "born_charges_e": [{"site": "Cs1", "mean": 1.47, "tensor": [[1.36, 0, 0.04], [0, 1.51, 0], [0.03, 0, 1.53]]}, {"site": "Cs2", "mean": 1.36, "tensor": [[1.45, 0, -0.03], [0, 1.36, 0], [0.03, 0, 1.26]]}, {"site": "Fe", "mean": 2.67, "tensor": [[2.66, 0, -0.04], [0, 2.75, 0], [0.06, 0, 2.61]]}, {"site": "O1", "mean": -1.39, "tensor": [[-0.96, 0, -0.37], [0, -0.91, 0], [-0.38, 0, -2.3]]}, {"site": "O2", "mean": -1.31, "tensor": [[-2.38, 0, -0.01], [0, -0.73, 0], [-0.06, 0, -0.81]]}, {"site": "O3", "mean": -1.4, "tensor": [[-1.06, -0.41, 0.26], [-0.47, -1.99, 0.62], [0.19, 0.58, -1.15]]}]}, "structure": {"cell": {"a": 8.429, "b": 6.274, "c": 11.113}, "sites": [["Cs", "4c", 0.0152, 0.25, 0.1939], ["Cs", "4c", 0.3338, 0.25, 0.9087], ["Fe", "4c", 0.2625, 0.25, 0.5811], ["O", "4c", 0.2038, 0.25, 0.4397], ["O", "4c", 0.4564, 0.25, 0.5891], ["O", "8d", 0.1916, 0.036, 0.6473]], "relaxed_in": "r²SCAN+U (U = 2.5 eV on Fe)", "starting_structure": "a calculated one from the Materials Project"}, "ground_state": {"method": "r²SCAN+U", "program": "dft", "energy_above_hull_meV_per_atom": 45, "magnetic_order": "ferromagnetic", "kind_of_order_is_decided_in_this_method": false}, "notes_on_the_results": {"notes": ["The remaining notes are on the crystal's structure and ground state.", "The magnetic order is undecided, since the lowest states are too close to rank with confidence.", "The gap depends on the order: in r²SCAN+U and on the same k-points, another state, with opposed spins and no net moment, has a gap that is 0.14 eV wider."]}, "run_times": {"this_property": ["HSE06 single point (28 atoms, 12 k-points, spin-polarised): 5.1 min on 16 vCPUs (Intel Xeon 6975P-C).", "HSE06 DFPT permittivity and Born charges with their ground state (28 atoms, 12 k-points, further k-points of its own for the field's response, spin-polarised): 7.7 min on 32 vCPUs (AMD EPYC).", "Together these used 5.5 vCPU-hours."]}}